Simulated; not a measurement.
{"material": "amorphous Hf₄₈Si₂₂Al₂₁La₉ oxide", "family": "amorphous high-κ oxides", "design": {"base": "Hf", "second": "Al", "second_percent": 21, "third": "Si", "third_percent": 22, "fourth": "La", "fourth_percent": 9, "nitrogen": 0}, "nominal_atomic_percent": {"Al": 7.37, "Hf": 16.84, "La": 3.16, "O": 64.91, "Si": 7.72}, "method": "One cell of this glass, which learned potentials quenched from the melt and DFT then relaxed. One cell's values scatter about the glass's. Springs kept the hot anions from pairing. So fast a quench leaves more disorder than a real glass has, and the composition may really crystallise or unmix. VASP then calculated the cells in r²SCAN+rVV10 at one k-point, without spin. A cell counts as relaxed if no force is over 0.15 eV/Å. A learned potential proposes how the ions follow a strain or a field, and directions in which it slides are pinned. That can leave one cell's modulus a fifth too high. The moduli are Voigt's averages, an upper bound. Neighbours are counted within 1.32 times the cation's usual distance to its three nearest anions, and their means are over the cations. The mean bond length averages each kind of bond's median. The formation energy is from the elements' crystals and molecules, whose runs had their own cutoff and k-meshes, with no correction. The electrons' responses are plain r²SCAN's. The spectrum is of independent electrons on a finer mesh, with the empty bands raised by HSE06's shift. Tauc's line is fitted where α is 30,000 to 200,000 per cm, and no gap is given where it ends well below the cells' lowest transitions. The index is at 633 nm, from ε∞ in a finite field, with that spectrum's dispersion.", "check_against_measurements": {"summary": "Against measurements on dense films and bulk glasses of oxides and oxynitrides, this method's mean error, and its root-mean-square error in a change, were: density 1% low and 5% (45 cases); Young's modulus 18% low and 21% (29 cases); index 1% high and 3% (34 cases); dielectric constant κ 3% low and 37% (76 cases); Tauc gap 13% low and 23% (31 cases, and 1 with no value). Over amorphous materials of all sorts, they were 1% high and 2% for 50 bond lengths, and 1% high and 13% for 53 coordination numbers. No formation energy or thermal conductivity was compared.", "properties": {"density": {"bar": "met", "least_change_taken_as_resolved": "12%"}, "Young's modulus": {"bar": "missed, with an error in a change of 21% (23% among films), against a bar of 11% and 64% for predicting no change", "least_change_taken_as_resolved": "26%"}, "refractive index": {"bar": "missed, with an error in a change of 4.1% among films, against a bar of 3.5% and 19% for predicting no change", "least_change_taken_as_resolved": "7%"}, "dielectric constant κ": {"bar": "missed, with an error in a change of 37% (45% among films), against a bar of 15% and 90% for predicting no change", "least_change_taken_as_resolved": "57%"}, "Tauc gap": {"bar": "missed, with an error in a change of 23%, against a bar of 9% and 39% for predicting no change", "least_change_taken_as_resolved": "26%"}, "mean bond length": {"bar": "missed, with an error in a change of 2.7% among films, against a bar of 2% and 22% for predicting no change", "least_change_taken_as_resolved": "4%"}, "mean coordination number": {"bar": "missed, with an error in a change of 13% (15% among films), against a bar of 10% and 69% for predicting no change", "least_change_taken_as_resolved": "17%"}}}, "atoms_in_the_cell": {"Al": 8, "Hf": 17, "La": 4, "O": 66, "Si": 7}, "density_g_per_cm3": 6.655, "youngs_modulus_gpa": 129.003, "mean_coordination": 5.583, "mean_bond_length_angstrom": 2.047, "formation_energy_ev_per_atom": -3.498, "static_dielectric_constant": 16.185, "refractive_index": 1.911, "tauc_gap_ev": 6.022, "bulk_modulus_gpa": 110.649, "shear_modulus_gpa": 49.4, "electronic_dielectric_constant": 3.569, "hse06_gap_between_levels_at_gamma_ev": 5.795, "failures": [], "structure_from_the_learned_potential": {"cubic_cell_side_angstrom": 10.829, "positions_angstrom": {"Al": [[6.078, 9.9, 1.763], [7.432, 4.434, 0.949], [10.822, 4.635, 3.007], [5.679, 7.137, 1.508], [7.332, 10.372, 9.706], [2.535, 6.145, 2.664], [3.394, 1.451, 1.623], [0.669, 8.93, 0.86]], "Hf": [[7.65, 9.251, 4.604], [8.066, 5.328, 8.466], [4.386, 7.802, 5.136], [5.33, 7.779, 8.784], [9.254, 8.692, 8.209], [10.526, 5.952, 10.706], [4.959, 4.302, 8.931], [0.239, 1.413, 3.571], [1.909, 7.264, 7.602], [8.126, 1.266, 1.91], [8.459, 2.103, 8.749], [3.158, 9.494, 2.743], [1.293, 4.324, 5.628], [8.65, 7.28, 2.112], [9.726, 6.589, 5.647], [2.721, 10.135, 10.007], [2.966, 6.632, 10.485]], "La": [[4.506, 1.369, 4.724], [0.326, 1.697, 0.275], [7.199, 4.75, 4.364], [0.317, 0.609, 6.891]], "O": [[8.559, 5.12, 10.6], [2.488, 8.681, 0.707], [7.058, 3.543, 8.726], [2.976, 6.062, 6.057], [1.437, 3.637, 7.56], [0.179, 3.028, 2.366], [6.959, 5.882, 1.971], [1.574, 6.181, 1.152], [8.979, 10.579, 8.948], [6.659, 2.497, 5.13], [1.617, 5.041, 3.621], [4.549, 0.205, 2.027], [4.937, 7.161, 10.746], [0.48, 4.11, 10.115], [10.813, 10.46, 4.709], [10.168, 4.786, 4.665], [4.103, 9.819, 4.467], [3.639, 6.005, 8.603], [4.505, 2.309, 8.791], [5.309, 7.878, 6.86], [10.106, 7.878, 0.695], [5.075, 4.357, 6.937], [2.959, 7.596, 3.533], [0.518, 5.981, 6.725], [6.73, 0.869, 8.642], [0.948, 9.268, 2.59], [8.699, 2.0, 10.767], [9.394, 6.843, 8.972], [2.482, 0.596, 5.755], [9.987, 0.592, 1.958], [4.829, 8.614, 2.049], [4.167, 5.699, 1.915], [7.018, 0.013, 0.538], [6.252, 5.994, 8.861], [2.867, 8.796, 6.453], [0.229, 7.757, 4.634], [8.12, 5.619, 6.477], [5.031, 5.693, 4.681], [7.048, 10.654, 3.059], [8.459, 6.771, 4.035], [3.449, 4.504, 10.575], [9.235, 9.008, 3.213], [7.116, 8.754, 9.07], [1.176, 6.753, 9.475], [2.175, 0.882, 2.825], [0.706, 10.199, 10.507], [8.728, 8.448, 6.283], [7.243, 0.029, 5.657], [7.108, 8.322, 1.406], [9.576, 3.946, 8.171], [0.598, 2.453, 5.22], [7.618, 3.22, 2.211], [6.168, 8.118, 4.308], [2.276, 10.738, 8.147], [4.032, 3.021, 2.021], [10.721, 1.933, 8.8], [3.274, 3.607, 5.241], [5.798, 4.132, 0.285], [4.756, 10.467, 9.581], [8.896, 1.583, 4.062], [8.845, 1.726, 6.716], [3.229, 8.332, 9.056], [0.328, 8.701, 7.656], [4.642, 0.203, 7.056], [2.697, 1.147, 0.084], [9.88, 5.595, 1.896]], "Si": [[3.125, 10.376, 6.789], [4.366, 4.271, 1.067], [4.127, 4.894, 5.782], [5.096, 0.856, 8.545], [7.925, 1.489, 5.39], [10.754, 9.094, 3.849], [0.256, 3.546, 8.612]]}}, "structure_relaxed_by_dft": {"cubic_cell_side_angstrom": 10.807, "positions_angstrom": {"Al": [[6.069, 9.885, 1.768], [7.426, 4.426, 0.955], [10.798, 4.63, 2.996], [5.664, 7.134, 1.506], [7.339, 10.362, 9.698], [2.527, 6.133, 2.661], [3.398, 1.446, 1.62], [0.656, 8.925, 0.862]], "Hf": [[7.632, 9.206, 4.591], [8.034, 5.323, 8.451], [4.374, 7.775, 5.121], [5.322, 7.796, 8.772], [9.235, 8.682, 8.202], [10.5, 5.944, 10.674], [4.944, 4.292, 8.899], [0.239, 1.409, 3.584], [1.928, 7.227, 7.582], [8.117, 1.267, 1.915], [8.444, 2.11, 8.735], [3.144, 9.485, 2.736], [1.27, 4.302, 5.617], [8.628, 7.267, 2.102], [9.711, 6.587, 5.651], [2.707, 10.103, 9.978], [2.953, 6.617, 10.468]], "La": [[4.479, 1.372, 4.682], [0.336, 1.706, 0.286], [7.2, 4.74, 4.376], [0.306, 0.574, 6.903]], "O": [[8.538, 5.116, 10.575], [2.469, 8.658, 0.705], [7.032, 3.544, 8.706], [2.978, 6.048, 6.036], [1.459, 3.639, 7.553], [0.187, 3.019, 2.369], [6.946, 5.877, 1.961], [1.559, 6.162, 1.157], [8.979, 10.578, 8.927], [6.636, 2.476, 5.115], [1.613, 5.028, 3.619], [4.558, 0.222, 2.058], [4.924, 7.142, 10.718], [0.484, 4.109, 10.103], [10.774, 10.439, 4.711], [10.14, 4.782, 4.651], [4.088, 9.798, 4.473], [3.594, 5.988, 8.574], [4.49, 2.296, 8.778], [5.309, 7.849, 6.842], [10.082, 7.867, 0.698], [5.063, 4.347, 6.911], [2.952, 7.587, 3.522], [0.518, 5.956, 6.716], [6.727, 0.872, 8.632], [0.947, 9.259, 2.587], [8.687, 2.008, 10.758], [9.376, 6.827, 8.939], [2.461, 0.593, 5.732], [9.98, 0.588, 1.958], [4.805, 8.615, 2.018], [4.157, 5.7, 1.904], [7.003, 0.029, 0.544], [6.218, 5.995, 8.828], [2.867, 8.761, 6.441], [0.238, 7.747, 4.639], [8.101, 5.606, 6.461], [5.014, 5.661, 4.641], [7.047, 10.627, 3.063], [8.449, 6.773, 4.037], [3.443, 4.492, 10.55], [9.219, 8.987, 3.199], [7.121, 8.742, 9.064], [1.165, 6.757, 9.456], [2.185, 0.873, 2.826], [0.7, 10.186, 10.473], [8.71, 8.426, 6.279], [7.244, 0.003, 5.659], [7.09, 8.32, 1.402], [9.562, 3.953, 8.163], [0.564, 2.441, 5.237], [7.615, 3.224, 2.228], [6.14, 8.087, 4.254], [2.282, 10.704, 8.119], [4.025, 3.02, 2.024], [10.703, 1.935, 8.788], [3.253, 3.585, 5.219], [5.797, 4.126, 0.284], [4.749, 10.418, 9.55], [8.882, 1.575, 4.055], [8.823, 1.731, 6.707], [3.225, 8.309, 9.038], [0.326, 8.698, 7.635], [4.641, 0.2, 7.029], [2.706, 1.13, 0.085], [9.846, 5.579, 1.892]], "Si": [[3.128, 10.348, 6.751], [4.364, 4.267, 1.063], [4.113, 4.872, 5.75], [5.093, 0.846, 8.522], [7.905, 1.469, 5.382], [10.73, 9.077, 3.844], [0.269, 3.545, 8.596]]}}, "run_times": ["melt and quench on the learned potential PET-MAD-S 1.6 (with VASP's single points, to correct its pressure), 6 runs (100 to 102 atoms): 6,042 to 7,813 s each on 4 vCPUs (AMD EPYC, Intel Xeon).", "r²SCAN+rVV10 relaxation in VASP, 6 runs (100 to 102 atoms): 386 to 1,199 s each on 16 vCPUs (AMD EPYC, Intel Xeon).", "r²SCAN response to a field in VASP, 4 runs (100 to 102 atoms): 1,873 to 2,863 s each on 16 vCPUs (AMD EPYC).", "r²SCAN+rVV10 force constants in VASP, 4 runs (100 to 102 atoms): 563 to 1,161 s each on 16 vCPUs (AMD EPYC, Intel Xeon).", "r²SCAN+rVV10 elastic constants in VASP, 5 runs (100 to 102 atoms): 1,410 to 3,441 s each on 16 vCPUs (AMD EPYC).", "HSE06 levels in VASP, 4 runs (100 to 102 atoms): 271 to 434 s each on 16 vCPUs (AMD EPYC).", "r²SCAN optical spectrum in VASP, 4 runs (100 to 102 atoms): 704 to 920 s each on 16 vCPUs (AMD EPYC, Intel Xeon).", "r²SCAN+rVV10 elastic constants in VASP, with no result: 1,547 s on 16 vCPUs (Intel Xeon)."]}